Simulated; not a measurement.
{"formula": "Y5CuSe4", "space_group": "C2/m", "property": "band gap", "method": {"name": "HSE06, without phonons or spin–orbit coupling", "program": "dft", "known_error": "In our tests HSE06 closed several narrow gaps, of up to 0.3 eV, and an optical one of 0.75 eV. A zero can also be false where the real crystal has a lower symmetry."}, "notes": ["The calculation keeps the crystal's symmetry, so it could miss a gap that needs orbitals or charges to order, or atoms to pair."], "structure": {"cell": {"a": 13.726, "b": 4, "c": 10.107, "beta": 120.14}, "sites": [["Y", "2a", 0, 0, 0], ["Y", "4i", 0.1907, 0, 0.7849], ["Y", "4i", 0.4068, 0, 0.5947], ["Cu", "2c", 0, 0, 0.5], ["Se", "4i", 0.1955, 0, 0.2993], ["Se", "4i", 0.3943, 0, 0.0892]], "relaxed_in": "r²SCAN", "starting_structure": "a calculated one from the Alexandria database"}, "values": {"band_gap_eV": 0.0}, "ground_state": {"method": "r²SCAN", "program": "dft", "energy_above_hull_meV_per_atom": 18, "band_gap_eV": 0.0, "magnetic_order": "none"}, "run_times": {"this_property": ["HSE06 single point with band energies (10 atoms, 81 k-points, bands at 13 k-points): 5.8 min on 16 vCPUs (AMD EPYC).", "HSE06 single point (10 atoms, 81 k-points): 2.4 min on 16 vCPUs (AMD EPYC).", "Together these used 2.2 vCPU-hours."]}}